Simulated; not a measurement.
{"material": "amorphous B₄₈C₁₈H₁₈Si₁₆ at 1.914 g/cm³", "family": "covalent amorphous films", "design": {"base": "B", "second": "H", "second_percent": 18, "third": "Si", "third_percent": 16, "fourth": "C", "fourth_percent": 18, "packing": 81}, "nominal_atomic_percent": {"B": 48.0, "C": 18.0, "H": 18.0, "Si": 16.0}, "method": "One cell of this glass, which learned potentials quenched from the melt and DFT then relaxed. One cell's values scatter about the glass's. Springs hindered gas molecules from forming while it was hot, and where there is Si they also hinder any O from bonding to C or H. The density is an input. So fast a quench leaves far more dangling bonds than a real film has, and the composition may really crystallise or unmix. VASP then calculated the cells in r²SCAN+rVV10 at one k-point, without spin. A cell counts as relaxed if no force is over 0.15 eV/Å. A learned potential proposes how the ions follow a strain or a field, and directions in which it slides are pinned. That can leave one cell's modulus a fifth too high. The moduli are Voigt's averages, an upper bound. Neighbours are counted within 0.4 Å of the sum of their covalent radii but not across four-membered rings, and their means are over the atoms other than hydrogen. The mean bond length averages each kind of bond's median, and leaves out bonds to hydrogen. The formation energy is from the elements' crystals and molecules, whose runs had their own cutoff and k-meshes, with no correction. The electrons' responses are plain r²SCAN's. The spectrum is of independent electrons on a finer mesh, with the empty bands raised by HSE06's shift. The index is at 633 nm, from ε∞ in a finite field, with that spectrum's dispersion. A defect's absorption can pull a cell's index below √ε∞.", "check_against_measurements": {"summary": "Against measurements on deposited films, at their measured densities, this method's mean error, and its root-mean-square error in a change, were: Young's modulus 15% high and 31% (9 cases, and 4 with no value); index 31% high and 76% (10 cases, and 7 with no value); dielectric constant κ 4% low and 23% (13 cases, and 1 with no value). Over amorphous materials of all sorts, they were 1% high and 2% for 50 bond lengths, and 1% high and 13% for 53 coordination numbers. The index did no better than predicting no change. No formation energy or thermal conductivity was compared.", "properties": {"Young's modulus": {"bar": "missed, with an error in a change of 31%, against a bar of 22% and 143% for predicting no change", "least_change_taken_as_resolved": "37%"}, "dielectric constant κ": {"bar": "missed, with an error in a change of 23%, against a bar of 15% and 40% for predicting no change", "least_change_taken_as_resolved": "27%"}, "mean bond length": {"bar": "missed, with an error in a change of 2.7% among films, against a bar of 2% and 22% for predicting no change", "least_change_taken_as_resolved": "4%"}, "mean coordination number": {"bar": "missed, with an error in a change of 13% (15% among films), against a bar of 10% and 69% for predicting no change", "least_change_taken_as_resolved": "17%"}}, "failed": {"refractive index": "an error in a change of 76%, against a bar of 3.5% and 18% for predicting no change"}}, "atoms_in_the_cell": {"B": 55, "C": 21, "H": 21, "Si": 18}, "density_g_per_cm3": 1.914, "youngs_modulus_gpa": 129.599, "mean_coordination": 4.457, "mean_bond_length_angstrom": 1.807, "formation_energy_ev_per_atom": 0.243, "pressure_gpa": -1.591, "bulk_modulus_gpa": 86.008, "shear_modulus_gpa": 51.887, "hse06_gap_between_levels_at_gamma_ev": 0.476, "failures": ["It gave no response to a field. Its ε∞ was very uneven or far too large, as a level in the gap can make it, and is left out."], "structure_from_the_learned_potential": {"cubic_cell_side_angstrom": 10.602, "positions_angstrom": {"B": [[1.581, 9.137, 6.569], [8.385, 4.517, 2.912], [2.738, 6.045, 2.645], [6.043, 8.615, 9.293], [8.652, 0.94, 2.407], [4.824, 5.247, 8.831], [1.111, 8.909, 1.487], [4.122, 4.447, 6.632], [7.478, 3.563, 1.671], [10.227, 1.412, 1.957], [9.157, 3.187, 4.084], [3.066, 1.073, 0.191], [8.39, 10.532, 7.54], [5.862, 6.286, 5.596], [4.423, 0.396, 7.092], [3.443, 7.234, 1.568], [10.468, 3.045, 1.483], [6.602, 7.732, 8.001], [10.077, 4.144, 2.748], [7.993, 1.726, 3.819], [3.042, 9.487, 5.208], [1.017, 6.129, 2.306], [7.234, 3.243, 3.379], [2.133, 6.21, 0.954], [7.246, 1.899, 2.181], [6.27, 5.999, 7.834], [3.076, 0.015, 9.46], [2.233, 7.92, 0.509], [4.712, 7.801, 8.764], [3.484, 6.947, 7.661], [3.809, 8.053, 4.728], [0.346, 7.68, 2.598], [9.718, 1.376, 3.733], [8.289, 5.797, 6.472], [2.263, 4.525, 8.33], [1.317, 9.269, 4.854], [6.921, 0.442, 8.101], [0.207, 2.61, 3.186], [9.957, 9.866, 7.648], [6.316, 4.013, 6.641], [1.677, 8.724, 3.229], [3.176, 7.685, 3.223], [9.09, 4.134, 1.325], [5.536, 2.526, 7.003], [0.656, 7.218, 0.936], [1.243, 6.863, 7.567], [1.257, 2.396, 9.242], [1.777, 0.373, 8.399], [5.141, 7.289, 7.096], [5.906, 6.904, 1.338], [2.878, 8.88, 1.902], [6.033, 6.706, 9.332], [1.645, 7.084, 3.544], [8.768, 2.284, 1.09], [3.223, 2.256, 7.918]], "C": [[0.265, 5.744, 7.442], [5.339, 4.804, 5.647], [0.847, 10.341, 7.341], [3.971, 2.895, 6.738], [3.325, 0.738, 8.109], [7.373, 4.89, 7.363], [8.999, 9.668, 6.399], [4.147, 10.558, 5.611], [5.813, 1.094, 7.428], [2.169, 7.956, 7.568], [0.74, 4.588, 8.099], [5.036, 4.168, 9.939], [4.873, 7.534, 5.605], [6.273, 7.168, 2.759], [2.539, 3.183, 8.999], [6.679, 6.417, 0.137], [0.062, 3.301, 8.556], [1.564, 0.92, 9.937], [3.517, 5.383, 7.843], [9.76, 6.161, 6.663], [7.465, 6.657, 5.395]], "H": [[0.686, 0.522, 6.573], [3.556, 0.783, 3.071], [0.271, 5.169, 2.848], [1.589, 3.78, 5.308], [3.427, 3.567, 1.512], [2.309, 5.366, 0.144], [5.403, 6.988, 3.399], [9.301, 3.558, 5.204], [7.887, 4.422, 8.206], [7.734, 6.684, 0.251], [10.395, 7.036, 0.135], [8.947, 8.804, 1.554], [9.225, 4.899, 0.427], [8.633, 1.957, 10.553], [7.429, 1.138, 4.695], [10.205, 2.779, 7.699], [9.875, 7.644, 3.127], [0.71, 3.287, 0.68], [10.022, 7.043, 6.073], [9.819, 3.509, 9.218], [4.624, 7.056, 1.023]], "Si": [[6.051, 0.352, 1.489], [3.788, 2.892, 10.261], [5.401, 3.578, 4.169], [9.224, 10.109, 9.553], [0.396, 0.065, 0.6], [6.332, 4.588, 0.431], [3.929, 1.856, 5.1], [2.877, 8.603, 9.335], [7.652, 6.273, 3.639], [6.894, 10.216, 10.009], [9.975, 10.1, 4.745], [7.527, 8.451, 6.308], [1.976, 2.905, 4.155], [3.713, 0.095, 1.742], [8.641, 9.594, 2.78], [5.624, 9.373, 5.189], [6.425, 9.103, 3.004], [3.488, 4.21, 2.921]]}}, "structure_relaxed_by_dft": {"cubic_cell_side_angstrom": 10.602, "positions_angstrom": {"B": [[1.519, 9.068, 6.6], [8.391, 4.532, 2.936], [2.781, 6.087, 2.646], [6.02, 8.668, 9.315], [8.688, 0.92, 2.426], [4.804, 5.281, 8.862], [1.107, 8.919, 1.432], [4.17, 4.42, 6.593], [7.534, 3.55, 1.672], [10.262, 1.419, 1.976], [9.149, 3.177, 4.125], [3.047, 1.119, 0.19], [8.338, 10.548, 7.609], [5.828, 6.279, 5.586], [4.356, 0.343, 7.047], [3.471, 7.263, 1.538], [10.52, 3.058, 1.533], [6.504, 7.834, 8.023], [10.092, 4.142, 2.804], [8.014, 1.714, 3.836], [2.998, 9.497, 5.165], [1.059, 6.165, 2.348], [7.265, 3.239, 3.395], [2.159, 6.212, 0.958], [7.274, 1.891, 2.216], [6.322, 6.062, 7.757], [3.057, 0.082, 9.478], [2.27, 7.938, 0.469], [4.742, 7.853, 8.624], [3.482, 6.973, 7.629], [3.764, 8.073, 4.683], [0.365, 7.703, 2.558], [9.75, 1.366, 3.777], [8.26, 5.78, 6.458], [2.287, 4.559, 8.286], [1.306, 9.096, 4.881], [6.822, 0.382, 8.201], [0.239, 2.61, 3.245], [9.879, 9.827, 7.729], [6.317, 3.96, 6.571], [1.671, 8.728, 3.163], [3.202, 7.741, 3.158], [9.136, 4.143, 1.358], [5.547, 2.468, 6.936], [0.682, 7.215, 0.909], [1.238, 6.832, 7.487], [1.265, 2.431, 9.263], [1.767, 0.305, 8.395], [5.213, 7.26, 7.016], [5.97, 6.908, 1.305], [2.875, 8.925, 1.873], [5.998, 6.694, 9.302], [1.65, 7.139, 3.633], [8.805, 2.296, 1.125], [3.24, 2.255, 7.898]], "C": [[0.257, 5.719, 7.346], [5.342, 4.776, 5.594], [0.783, 10.236, 7.404], [4.004, 2.89, 6.744], [3.283, 0.742, 8.042], [7.325, 4.862, 7.356], [8.924, 9.653, 6.45], [4.133, 10.534, 5.567], [5.763, 1.029, 7.44], [2.171, 7.936, 7.595], [0.76, 4.639, 8.101], [5.049, 4.165, 9.921], [4.854, 7.512, 5.539], [6.269, 7.186, 2.734], [2.547, 3.197, 8.931], [6.702, 6.37, 0.093], [0.077, 3.343, 8.617], [1.555, 0.936, 9.935], [3.565, 5.397, 7.799], [9.715, 6.134, 6.625], [7.452, 6.669, 5.407]], "H": [[0.618, 0.425, 6.638], [3.404, 0.822, 3.108], [0.29, 5.185, 2.901], [1.615, 3.852, 5.365], [3.42, 3.549, 1.539], [2.327, 5.335, 0.176], [5.366, 7.005, 3.338], [9.276, 3.554, 5.247], [7.842, 4.405, 8.208], [7.769, 6.614, 0.19], [10.435, 6.989, 0.102], [8.894, 8.762, 1.567], [9.294, 4.933, 0.481], [8.682, 1.983, 10.579], [7.422, 1.1, 4.685], [10.21, 2.811, 7.766], [9.888, 7.652, 3.077], [0.793, 3.328, 0.767], [9.968, 7.0, 5.997], [9.835, 3.559, 9.285], [4.633, 7.082, 0.973]], "Si": [[5.979, 0.407, 1.561], [3.798, 2.88, 10.192], [5.413, 3.565, 4.14], [9.197, 10.119, 9.634], [0.385, 0.073, 0.585], [6.385, 4.539, 0.388], [3.976, 1.852, 5.081], [2.926, 8.64, 9.304], [7.627, 6.286, 3.661], [6.876, 10.191, 10.142], [9.948, 10.059, 4.782], [7.48, 8.442, 6.269], [2.006, 2.978, 4.211], [3.652, 0.175, 1.761], [8.648, 9.58, 2.793], [5.587, 9.352, 5.143], [6.429, 9.13, 2.995], [3.517, 4.24, 2.912]]}}, "run_times": ["melt and quenches on learned NEPs in LAMMPS, and an anneal on PET-MAD-S 1.6, 6 runs (112 to 116 atoms): 5,929 to 6,456 s each on 4 vCPUs (AMD EPYC).", "r²SCAN+rVV10 relaxation in VASP, 6 runs (112 to 116 atoms): 610 to 1,330 s each on 16 vCPUs (AMD EPYC, Intel Xeon).", "r²SCAN response to a field in VASP, 3 runs (112 to 115 atoms): 837 to 1,378 s each on 16 vCPUs (AMD EPYC, Intel Xeon).", "r²SCAN+rVV10 force constants in VASP, 3 runs (112 to 115 atoms): 604 to 968 s each on 16 vCPUs (AMD EPYC).", "r²SCAN+rVV10 elastic constants in VASP, 5 runs (112 to 116 atoms): 807 to 1,616 s each on 16 vCPUs (AMD EPYC, Intel Xeon).", "HSE06 levels in VASP, 4 runs (112 to 115 atoms): 61 to 101 s each on 16 vCPUs (AMD EPYC, Intel Xeon).", "r²SCAN optical spectrum in VASP, 4 runs (112 to 115 atoms): 247 to 548 s each on 16 vCPUs (AMD EPYC, Intel Xeon).", "r²SCAN response to a field in VASP, with no result: 61 s on 16 vCPUs (AMD EPYC).", "r²SCAN+rVV10 elastic constants in VASP, with no result: 292 s on 16 vCPUs (Intel Xeon)."]}